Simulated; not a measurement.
{"formula": "YScZnGa", "space_group": "F-43m", "property": "plasma frequency and Fermi velocity", "method": {"name": "r²SCAN", "program": "The DFT code and BoltzTraP2 26.3.1", "known_error": "In our tests on 28 metals, its plasma frequencies missed the measured ones by 13% in the median and were mostly too high, most of all in the magnets Fe and FeSn, at 1.7 and 2.6 times the measured."}, "notes": ["BoltzTraP2 interpolated the bands from 220 irreducible k-points. The sums over the Fermi surface are at 300 K, without spin–orbit coupling. The plasma frequency is Drude's, unscreened. All electrons are taken to have one mean free path λ, which isn't calculated. Correlations that make electrons heavier are left out."], "structure": {"cell": {"a": 6.903}, "sites": [["Y", "4a", 0, 0, 0], ["Sc", "4b", 0.5, 0.5, 0.5], ["Zn", "4c", 0.25, 0.25, 0.25], ["Ga", "4d", 0.75, 0.75, 0.75]], "relaxed_in": "r²SCAN", "starting_structure": "a calculated one from the Alexandria database"}, "values": {"plasma_frequency_eV": 3.51, "rms_fermi_velocity_1e5_m_per_s": 3.81, "resistivity_times_mean_free_path_1e-16_ohm_m2": 16.6}, "ground_state": {"method": "r²SCAN", "program": "dft", "energy_above_hull_meV_per_atom": 55, "magnetic_order": "none"}, "notes_on_the_results": {"notes": ["On their own k-mesh, these sums have 0.67 states per eV and atom at the Fermi level."]}, "run_times": {"this_property": ["r²SCAN single point with band energies, 5 runs (4 atoms, 8×8×8 k-mesh): from 7 s (bands at 45 k-points) to 19 s (bands at 320 k-points) on 4 vCPUs (AMD EPYC), summing to 62 s.", "BoltzTraP2, band interpolation and Boltzmann transport, 3 runs (4 atoms, 3 bands): from 6 s (45 irreducible k-points) to 9 s (220 irreducible k-points) on 4 vCPUs (AMD EPYC), summing to 22 s.", "Together these used 5.6 vCPU-minutes."]}}